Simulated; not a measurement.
{"formula": "Na2LuWO4(PO4)", "space_group": "Ibca", "property": "electric field gradients and quadrupole couplings", "method": {"name": "r²SCAN", "program": "dft", "known_error": "In our tests on 74 crystals, 83 quadrupole couplings of various elements lay typically 10% from the measured ones, and within 25% four times in five, though small ones can be far off."}, "notes": ["The gradients are for atoms at rest. Vzz is the tensor's principal value of largest size. A coupling is the size of eQVzz/h, for the isotope's tabulated quadrupole moment Q (Stone, IAEA, INDC(NDS)-0833, 2021). A site's number counts its element's sites in the structure's order.", "Spin–orbit coupling is left out, which can move the gradients at and beside Lu and W. In our tests it moved some heavy elements' by next to nothing, and Bi's in Bi₂Se₃ by over half.", "We haven't compared a gradient at W with measurement, so the known error doesn't cover it.", "The remaining notes are on the crystal's structure and ground state.", "In a wide-gap oxide of Ti, V, Nb, Ta, Mo or W, the gap in r²SCAN is typically 0 to 15% below the measured edge of absorption, by our tests."], "caution": "Some of these results are doubtful; see the notes after them.", "structure": {"cell": {"a": 6.776, "b": 11.983, "c": 17.966}, "sites": [["Na", "16f", 0.0055, 0.0573, 0.1542], ["Lu", "8d", 0.25, 0.3211, 0], ["W", "8e", 0, 0.25, 0.324], ["P", "8d", 0.25, 0.0679, 0], ["O", "16f", 0.041, 0.1292, 0.7697], ["O", "16f", 0.0728, 0.1484, 0.0065], ["O", "16f", 0.2146, 0.2268, 0.3804], ["O", "16f", 0.2409, 0.0086, 0.5683]], "relaxed_in": "r²SCAN", "starting_structure": "a calculated one from the Materials Project"}, "values": {"sites": {"Na": {"Vzz_1e21_V_per_m2": -1.63, "asymmetry": 0.44, "Vzz_axis": "towards a neighbouring O", "isotope": "23Na", "quadrupole_coupling_size_MHz": 4.1, "highest_NQR_line_MHz": 2.12}, "Lu": {"Vzz_1e21_V_per_m2": 7.51, "asymmetry": 0.88, "isotope": "175Lu", "quadrupole_coupling_size_MHz": 634, "highest_NQR_line_MHz": 125}, "W": {"Vzz_1e21_V_per_m2": -10.1, "asymmetry": 0.97}, "P": {"Vzz_1e21_V_per_m2": 1.49, "asymmetry": 0.26}, "O1": {"Vzz_1e21_V_per_m2": 1.17, "asymmetry": 0.29, "isotope": "17O", "quadrupole_coupling_size_MHz": 0.725, "highest_NQR_line_MHz": 0.214}, "O2": {"Vzz_1e21_V_per_m2": 8.27, "asymmetry": 0.21, "isotope": "17O", "quadrupole_coupling_size_MHz": 5.12, "highest_NQR_line_MHz": 1.52}, "O3": {"Vzz_1e21_V_per_m2": -2.57, "asymmetry": 0.92, "isotope": "17O", "quadrupole_coupling_size_MHz": 1.59, "highest_NQR_line_MHz": 0.427}, "O4": {"Vzz_1e21_V_per_m2": 7.45, "asymmetry": 0.24, "isotope": "17O", "quadrupole_coupling_size_MHz": 4.61, "highest_NQR_line_MHz": 1.37}}}, "ground_state": {"method": "r²SCAN", "program": "dft", "energy_above_hull_meV_per_atom": 21, "magnetic_order": "none"}, "notes_on_the_results": {"notes": ["Where the asymmetry is near 1, Vzz's sign and axis say little."]}, "run_times": {"this_property": ["r²SCAN single point with electric field gradients (52 atoms, 72 k-points): 28 s on 16 vCPUs (AMD EPYC)."]}}